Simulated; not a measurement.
{"material": "amorphous Zr₀.₉Al₀.₁O₁.₉₅ on AlGaAs₂", "family": "amorphous insulators on silicon, germanium and other cubic channels", "design": {"channel": "AlGaAs2", "host": "Zr", "guest": "Al", "share": 0.1, "nitrogen": 0}, "what": "one cell of amorphous Zr₀.₉Al₀.₁O₁.₉₅", "formula": "Al4Zr31O68", "method": "Quenched from the melt with the learned potential PET-MAD, which also gave the vibrations, and relaxed with its cell in r²SCAN (our DFT code). The gap with vibrations is from one snapshot, so its difference from the gap at rest is noisy. A gap is at Γ. It passes over one filled level for every 20 anions, and up to as many empty ones that are spread over fewer than ten atoms. The optical permittivity is from r²SCAN in VASP.", "check_against_measurements": {"summary": "This method failed its check, against internal photoemission from one group on 12 channels and photoemission from seven groups on silicon. Between channels, a change in the insulator's conduction edge over the channel's valence edge was 0.68 eV off (root mean square), where 0.5 was allowed and predicting no change gives 0.70. A change of insulator was 0.69 eV off for electrons, against 0.64, and 0.87 for holes, against 0.92. Without silica, both were about twice as far off as predicting no change. Against internal photoemission, the conduction edges of insulators other than silica lay 0.5 eV too low on silicon, on average, and 0.5 eV too high on germanium. Barriers for holes were 0.7 eV too high on average, and Al₂O₃'s and HfO₂'s on silicon 0.9 to 2.3 eV too high. Nine of the alloy channels weren't compared, SiGe among them. The channel's gap, which the barrier for electrons subtracts, is unchecked, as are the density, the permittivity and the bonds.", "properties": {}}, "caveats": ["By our own rule, a cell is partly crystallised if its cations' strongest Bragg peak is over half a perfect crystal's. Glassy ones have 0.15 to 0.4 of it, and some lie between.", "The hybrid's gaps of these glasses can miss those of real films by about 2 eV either way. Silica's is 9.9 eV against a measured 8.9 (Afanas'ev and Stesmans, 2000)."], "quench_ps": 13.8, "partly_crystallised": false, "density_g_cm3": 5.071, "optical_permittivity_zz": 4.3, "gap_ev": {"r2scan": 4.213, "hse06": 5.314, "dielectric_dependent_pbe0": 5.915, "dielectric_dependent_pbe0_with_vibrations": 5.648}, "cations": {"Al": {"anions_around": 5.0, "median_bond_angstrom": 1.835}, "Zr": {"anions_around": 6.581, "median_bond_angstrom": 2.148}}, "largest_force_left_ev_angstrom": 0.013, "structure_from_learned_potential": {"lattice_angstrom": [[11.041, 0.0, 0.0], [0.0, 11.041, 0.0], [0.0, 0.0, 11.041]], "sites_fractional": [["O", 0.909, 0.0751, 0.8087], ["O", 0.3718, 0.3865, 0.4482], ["O", 0.6094, 0.5421, 0.5081], ["Zr", 0.6929, 0.1707, 0.3658], ["O", 0.8043, 0.5212, 0.6813], ["O", 0.5491, 0.7881, 0.4238], ["Zr", 0.8979, 0.7529, 0.0267], ["O", 0.5296, 0.0702, 0.3783], ["O", 0.1824, 0.8489, 0.6565], ["Zr", 0.2247, 0.5123, 0.3841], ["O", 0.2468, 0.7065, 0.3153], ["O", 0.9724, 0.5691, 0.9942], ["O", 0.6415, 0.2015, 0.9551], ["Al", 0.3854, 0.0118, 0.33], ["O", 0.7589, 0.6706, 0.9287], ["Zr", 0.4562, 0.2282, 0.0252], ["O", 0.692, 0.4583, 0.0219], ["Zr", 0.4345, 0.6975, 0.3045], ["O", 0.0588, 0.535, 0.2844], ["Zr", 0.202, 0.8702, 0.8762], ["Zr", 0.637, 0.623, 0.0798], ["O", 0.2264, 0.8124, 0.0578], ["Zr", 0.0868, 0.4353, 0.101], ["O", 0.0889, 0.0059, 0.13], ["O", 0.1711, 0.3027, 0.8031], ["Zr", 0.5353, 0.7897, 0.8103], ["O", 0.5033, 0.2912, 0.1868], ["O", 0.9976, 0.1765, 0.2746], ["O", 0.9796, 0.2718, 0.6904], ["O", 0.4948, 0.7455, 0.1333], ["Zr", 0.9747, 0.3474, 0.3505], ["O", 0.2818, 0.4893, 0.7041], ["Zr", 0.2833, 0.17, 0.7655], ["O", 0.4275, 0.8714, 0.6865], ["Zr", 0.1679, 0.9789, 0.5294], ["O", 0.0147, 0.7917, 0.3958], ["O", 0.2425, 0.1342, 0.5878], ["Zr", 0.0065, 0.2168, 0.8771], ["Al", 0.3838, 0.8431, 0.0731], ["O", 0.1609, 0.9849, 0.3493], ["Al", 0.6505, 0.6993, 0.514], ["Zr", 0.4547, 0.4718, 0.6105], ["Zr", 0.7665, 0.3045, 0.0959], ["Zr", 0.5258, 0.4147, 0.3102], ["O", 0.8808, 0.348, 0.9127], ["Zr", 0.8496, 0.1357, 0.6392], ["O", 0.32, 0.1309, 0.0847], ["O", 0.5087, 0.1094, 0.6124], ["Zr", 0.1057, 0.4193, 0.66], ["Zr", 0.3638, 0.5369, 0.8781], ["Zr", 0.9133, 0.0465, 0.1658], ["Zr", 0.274, 0.6876, 0.6326], ["O", 0.0087, 0.7485, 0.1713], ["O", 0.7945, 0.7265, 0.452], ["O", 0.7089, 0.346, 0.2773], ["O", 0.3904, 0.8725, 0.9173], ["O", 0.401, 0.292, 0.6626], ["O", 0.4451, 0.6321, 0.7159], ["O", 0.3631, 0.9024, 0.2223], ["O", 0.0234, 0.5332, 0.7767], ["O", 0.8778, 0.1593, 0.0218], ["O", 0.7366, 0.2777, 0.6633], ["O", 0.1683, 0.0484, 0.8403], ["O", 0.3587, 0.948, 0.4751], ["O", 0.3711, 0.5225, 0.2641], ["O", 0.8702, 0.492, 0.4201], ["Zr", 0.7504, 0.4201, 0.5464], ["O", 0.6429, 0.7968, 0.6429], ["O", 0.5057, 0.6384, 0.9346], ["O", 0.3725, 0.6169, 0.4889], ["O", 0.6372, 0.9005, 0.9081], ["O", 0.8435, 0.2529, 0.4618], ["O", 0.2361, 0.6865, 0.8222], ["O", 0.3155, 0.157, 0.3328], ["O", 0.438, 0.1444, 0.8534], ["O", 0.8489, 0.9265, 0.0301], ["O", 0.7396, 0.0304, 0.507], ["O", 0.5803, 0.2998, 0.4633], ["O", 0.7369, 0.1363, 0.1946], ["O", 0.5895, 0.577, 0.2557], ["O", 0.1694, 0.3501, 0.2467], ["Zr", 0.9143, 0.6531, 0.3173], ["Zr", 0.8367, 0.5123, 0.8584], ["O", 0.1463, 0.5858, 0.5478], ["O", 0.2031, 0.5308, 0.984], ["O", 0.1046, 0.2654, 0.0377], ["O", 0.4042, 0.3783, 0.9477], ["Zr", 0.7483, 0.0435, 0.9139], ["O", 0.04, 0.7767, 0.9015], ["Zr", 0.4032, 0.2046, 0.4917], ["Zr", 0.534, 0.9363, 0.555], ["Zr", 0.8713, 0.8966, 0.458], ["Al", 0.097, 0.6203, 0.8932], ["O", 0.695, 0.0758, 0.7431], ["O", 0.8421, 0.9439, 0.2959], ["O", 0.9198, 0.3842, 0.1668], ["O", 0.1076, 0.3707, 0.4782], ["Zr", 0.1793, 0.1629, 0.1973], ["O", 0.9833, 0.0115, 0.5563], ["O", 0.7933, 0.6777, 0.1714], ["Zr", 0.1514, 0.8408, 0.2344], ["Zr", 0.5744, 0.2284, 0.7469], ["O", 0.5734, 0.4167, 0.7345]]}, "structure_after_r2scan": {"lattice_angstrom": [[10.955, -0.216, 0.095], [-0.216, 10.994, 0.111], [0.095, 0.111, 10.947]], "sites_fractional": [["O", 0.9043, 0.0554, 0.8154], ["O", 0.3521, 0.3848, 0.4482], ["O", 0.6203, 0.5504, 0.5144], ["Zr", 0.6812, 0.1571, 0.3877], ["O", 0.8636, 0.493, 0.68], ["O", 0.5553, 0.7831, 0.4196], ["Zr", 0.9072, 0.7651, 0.0384], ["O", 0.5519, 0.0316, 0.3541], ["O", 0.1903, 0.8636, 0.6649], ["Zr", 0.2035, 0.5201, 0.3925], ["O", 0.2306, 0.7005, 0.3196], ["O", 0.9843, 0.5834, 0.0178], ["O", 0.6427, 0.1924, 0.9415], ["Al", 0.3948, 0.0209, 0.3028], ["O", 0.7866, 0.6799, 0.9216], ["Zr", 0.4612, 0.2061, 0.0255], ["O", 0.7118, 0.464, 0.9943], ["Zr", 0.4272, 0.6923, 0.2986], ["O", 0.041, 0.5358, 0.2913], ["Zr", 0.2208, 0.8881, 0.8764], ["Zr", 0.6271, 0.6204, 0.072], ["O", 0.2415, 0.8474, 0.065], ["Zr", 0.0675, 0.4253, 0.0951], ["O", 0.0854, 0.0189, 0.138], ["O", 0.1594, 0.326, 0.8225], ["Zr", 0.531, 0.7793, 0.8043], ["O", 0.3372, 0.2926, 0.1257], ["O", 0.0096, 0.1685, 0.3031], ["O", 0.9838, 0.2582, 0.7061], ["O", 0.5058, 0.7548, 0.1267], ["Zr", 0.9629, 0.3416, 0.3587], ["O", 0.2744, 0.4883, 0.6953], ["Zr", 0.2831, 0.2076, 0.7769], ["O", 0.4267, 0.8513, 0.6664], ["Zr", 0.1677, 0.9814, 0.5278], ["O", 0.0631, 0.8615, 0.4214], ["O", 0.2339, 0.1469, 0.6024], ["Zr", 0.0119, 0.1999, 0.8847], ["Al", 0.4061, 0.8777, 0.0818], ["O", 0.2153, 0.0182, 0.3232], ["Al", 0.6598, 0.7041, 0.5113], ["Zr", 0.4535, 0.476, 0.5896], ["Zr", 0.7602, 0.3041, 0.074], ["Zr", 0.4466, 0.3744, 0.2637], ["O", 0.9252, 0.3642, 0.9403], ["Zr", 0.8478, 0.1263, 0.6497], ["O", 0.4204, 0.0433, 0.119], ["O", 0.5446, 0.1254, 0.582], ["Zr", 0.0805, 0.4338, 0.6747], ["Zr", 0.3569, 0.5172, 0.8726], ["Zr", 0.9135, 0.0615, 0.1739], ["Zr", 0.2778, 0.6924, 0.6386], ["O", 0.9983, 0.7644, 0.2027], ["O", 0.8135, 0.7273, 0.4518], ["O", 0.5755, 0.2985, 0.1433], ["O", 0.4042, 0.8743, 0.9126], ["O", 0.4123, 0.2908, 0.6593], ["O", 0.4485, 0.6189, 0.7137], ["O", 0.3708, 0.8674, 0.256], ["O", 0.0397, 0.5617, 0.7971], ["O", 0.8623, 0.1565, 0.0169], ["O", 0.7513, 0.2709, 0.6994], ["O", 0.1687, 0.071, 0.8579], ["O", 0.3664, 0.9952, 0.4808], ["O", 0.3392, 0.5222, 0.2558], ["O", 0.834, 0.4766, 0.4052], ["Zr", 0.7465, 0.4143, 0.5709], ["O", 0.65, 0.7968, 0.641], ["O", 0.5039, 0.6193, 0.9293], ["O", 0.3708, 0.62, 0.4851], ["O", 0.6434, 0.8715, 0.9128], ["O", 0.8279, 0.2528, 0.4815], ["O", 0.2513, 0.6951, 0.8303], ["O", 0.3629, 0.1868, 0.3176], ["O", 0.4281, 0.1257, 0.8509], ["O", 0.842, 0.9291, 0.0494], ["O", 0.7437, 0.0166, 0.5143], ["O", 0.5688, 0.2988, 0.4119], ["O", 0.7684, 0.1836, 0.23], ["O", 0.5595, 0.5395, 0.2236], ["O", 0.144, 0.3547, 0.2603], ["Zr", 0.8885, 0.6297, 0.3081], ["Zr", 0.8587, 0.5225, 0.8689], ["O", 0.1375, 0.603, 0.5554], ["O", 0.2087, 0.5259, 0.9929], ["O", 0.0995, 0.2487, 0.0539], ["O", 0.4129, 0.3477, 0.8932], ["Zr", 0.7416, 0.0258, 0.9143], ["O", 0.0598, 0.7917, 0.9221], ["Zr", 0.3946, 0.1942, 0.5009], ["Zr", 0.5434, 0.9343, 0.5409], ["Zr", 0.8878, 0.9037, 0.4578], ["Al", 0.115, 0.6368, 0.9161], ["O", 0.6823, 0.0569, 0.7442], ["O", 0.8383, 0.9507, 0.2997], ["O", 0.8992, 0.3837, 0.1788], ["O", 0.0801, 0.3856, 0.4934], ["Zr", 0.1831, 0.1772, 0.2119], ["O", 0.9871, 0.0271, 0.5643], ["O", 0.7834, 0.6678, 0.1673], ["Zr", 0.1633, 0.8534, 0.2412], ["Zr", 0.5767, 0.2213, 0.7488], ["O", 0.5951, 0.4097, 0.6924]]}, "run_times": ["r²SCAN and HSE06 on the channel's crystal in our DFT code (8 atoms): 41 s on 16 vCPUs (AMD EPYC).", "melt, quench and vibrations of the glass with PET-MAD, 6 runs (103 atoms): 2,084 to 2,220 s each on 4 vCPUs (AMD EPYC).", "r²SCAN relaxation of the glass in our DFT code, 6 runs (103 atoms): 127 to 911 s each on 16 vCPUs (AMD EPYC, Intel Xeon).", "levels of the glass in our DFT code, once with HSE06 and twice with dielectric-dependent PBE0, 6 runs (103 atoms): 203 to 425 s each on 16 vCPUs (AMD EPYC, Intel Xeon).", "melt and quench of the insulator on the channel with PET-MAD, 10 runs (227 atoms): 588 to 1,374 s each on 16 vCPUs (AMD EPYC, Intel Xeon).", "r²SCAN relaxation of the stack in our DFT code, 10 runs (227 atoms): 173 to 424 s each on 16 vCPUs (AMD EPYC, Intel Xeon)."]}